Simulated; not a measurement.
{"formula": "C4H6Ag2Mo4N6O13", "space_group": "P-1", "property": "spin–orbit splittings at the band edges", "method": {"name": "r²SCAN with spin–orbit coupling", "program": "dft", "known_error": "In our tests on 11 semiconductors with no atom heavier than tellurium, r²SCAN's split-off energies were typically 5% under the measured ones (in Carrier and Wei, arXiv:cond-mat/0403409), while its gaps are usually too narrow, and its spin splittings have had only one test against measurement (Sakano et al., arXiv:1205.3005)."}, "notes": ["The bands, and so the gap, were made self-consistent with spin–orbit coupling, with no atom moved.", "The crystal has an inversion, which with time reversal keeps every level twofold, so no band's spins are split.", "Coordinates of k are in the reciprocal axes of the conventional cell.", "The remaining notes are on the crystal's structure and ground state.", "r²SCAN+rVV10 puts Cu's and Ag's filled d levels too high, so such a compound's gap is typically 0.8 to 1.5 eV too narrow, and can close."], "structure": {"cell": {"a": 7.753, "b": 9.885, "c": 11.444, "alpha": 106.45, "beta": 101.5, "gamma": 101.08}, "sites": [["Ag", "2i", 0.21, 0.0364, 0.4816], ["Ag", "2i", 0.2791, 0.9854, 0.0274], ["Mo", "2i", 0.0217, 0.3775, 0.7382], ["Mo", "2i", 0.2084, 0.3609, 0.0794], ["Mo", "2i", 0.3786, 0.6222, 0.98], ["Mo", "2i", 0.4247, 0.4335, 0.6843], ["C", "2i", 0.0266, 0.2399, 0.3563], ["C", "2i", 0.0662, 0.9834, 0.7625], ["C", "2i", 0.3767, 0.8213, 0.5951], ["C", "2i", 0.5013, 0.041, 0.7174], ["O", "2i", 0.0527, 0.5743, 0.391], ["O", "2i", 0.0785, 0.4749, 0.1535], ["O", "2i", 0.0791, 0.1857, 0.0363], ["O", "2i", 0.1279, 0.7836, 0.2827], ["O", "2i", 0.1806, 0.413, 0.9327], ["O", "2i", 0.2147, 0.2991, 0.691], ["O", "2i", 0.254, 0.7319, 0.0441], ["O", "2i", 0.2753, 0.574, 0.806], ["O", "2i", 0.3372, 0.4849, 0.56], ["O", "2i", 0.3734, 0.3847, 0.2351], ["O", "2i", 0.4086, 0.257, 0.0028], ["O", "2i", 0.4582, 0.5428, 0.1105], ["O", "2i", 0.4635, 0.6932, 0.3704], ["N", "2i", 0.0516, 0.1078, 0.3487], ["N", "2i", 0.1001, 0.7729, 0.7458], ["N", "2i", 0.1618, 0.9145, 0.8224], ["N", "2i", 0.3753, 0.9596, 0.6067], ["N", "2i", 0.4217, 0.04, 0.2259], ["N", "2i", 0.5026, 0.1789, 0.3053], ["H", "2i", 0.0807, 0.0992, 0.7988], ["H", "2i", 0.0962, 0.3426, 0.4312], ["H", "2i", 0.1589, 0.694, 0.7671], ["H", "2i", 0.2939, 0.7236, 0.519], ["H", "2i", 0.4597, 0.2646, 0.2842], ["H", "2i", 0.4618, 0.8416, 0.2465]], "relaxed_in": "r²SCAN+rVV10", "starting_structure": "a measured one from the Crystallography Open Database"}, "values": {"r²SCAN_gap_without_the_coupling_eV": 1.71, "r²SCAN_gap_with_the_coupling_eV": 1.69, "valence_top_at": "zone-boundary point k = (0.5, 0, −0.5)", "conduction_bottom_at": "zone-boundary point k = (0, 0.5, 0)", "valence_spin_splitting_meV": 0, "valence_spin_splitting_coefficient_α_eV_Å": 0, "conduction_spin_splitting_meV": 0, "conduction_spin_splitting_coefficient_α_eV_Å": 0}, "ground_state": {"method": "r²SCAN+rVV10", "program": "dft", "energy_above_hull_meV_per_atom": 154, "magnetic_order": "none"}, "notes_on_the_results": {"notes": ["Without the coupling, neither edge is a threefold level that lies clear of the other bands, so no split-off energy is given."]}, "run_times": {"this_property": ["r²SCAN single point, 2 runs (70 atoms): 14 s (12 k-points) and 38 s (60 k-points) on 16 vCPUs (Intel Xeon).", "r²SCAN single point with band energies, 2 runs (70 atoms, 12 k-points): 32 s (bands at 39 k-points) and 52 s (bands at 65 k-points) on 16 vCPUs.", "r²SCAN+SOC single point with band energies (70 atoms, 12 k-points, with a search for the band edges over many further k-points): 43 s on 16 vCPUs (AMD EPYC).", "Together these used 48 vCPU-minutes."]}}